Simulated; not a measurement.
{"formula": "KGd2NbO6", "space_group": "C2/m", "property": "relaxed structure and formation energy", "method": {"name": "r²SCAN", "program": "dft", "known_error": "On oxides and halides in our tests, it missed measured formation enthalpies by 0.07 eV per atom and volumes by 1% on average. Its competing phases and elements may have used any of our builds. Put on one zero, their energies agreed within 0.13 meV per atom in nine of ten, but about one magnetic run in fifty ended in another state."}, "notes": ["A learned potential took the relaxation's first steps, and DFT finished it. No distortion of lower symmetry was looked for, except any that an order of spins or orbitals brings, so the crystal may be unstable against one.", "The hull is built from a list of measured and predicted phases of these elements, in the same method. Most of those were relaxed by a learned potential and then loosely by DFT, which in a few left the potential's cell as it was.", "In our tests the cohesive energies of 22 transition metals missed by 0.4 eV per atom on average, and a compound carries its elements' errors in proportion.", "A label such as Gd1 counts that element's sites, in the structure's order.", "The formation energy is relative to bcc K, ferromagnetic hcp Gd, bcc Nb and O₂ molecules.", "Our list of phases has no other structure of this formula, so none was compared.", "In a wide-gap oxide of Ti, V, Nb, Ta, Mo or W, the gap in r²SCAN is typically 0 to 15% below the measured edge of absorption, by our tests.", "r²SCAN can choose the wrong magnetic order, or give one to a crystal that really has none."], "values": {"formation_energy_eV_per_atom": -3.261, "energy_above_hull_meV_per_atom": 0, "cohesive_energy_eV_per_atom": 6.5, "band_gap_eV": 4.09, "gap_is_direct": false, "least_direct_gap_eV": 4.13, "density_g_per_cm3": 6.27, "volume_Å3_per_atom": 14.37, "magnetic_order": "antiferromagnetic", "kind_of_order_is_decided_in_this_method": true, "net_moment_μB_per_formula_unit": 0.0, "dimensions_of_bonding": 3, "is_polar": false, "nearest_neighbours_Å": {"Nb–O": 1.84, "Gd–O": 2.26, "K–O": 2.57}, "neighbours": {"K": "7 O at 2.57 to 2.89 Å [2 more O at 3.46 Å]", "Gd1": "8 O at 2.32 to 2.57 Å [GdO₈ cube]", "Gd2": "7 O at 2.26 to 2.46 Å", "Nb": "5 O (1 at 1.84, 2 at 1.93 and 2 at 2.00 Å) [NbO₅ square pyramid]", "O1": "4 Gd (2 at 2.26 and 2 at 2.32 Å)", "O2": "1 Nb at 1.84 Å, 1 Gd at 2.46 Å and 3 K (1 at 2.57 and 2 at 2.89 Å)", "O3": "1 Nb at 1.93 Å, 2 Gd at 2.40 and 2.41 Å and 2 K at 2.67 and 2.81 Å", "O4": "1 Nb at 2.00 Å and 3 Gd (1 at 2.42, 1 at 2.47 and 1 at 2.57 Å)"}, "shortest_distances_of_other_pairs_Å": {"K–K": 2.99, "K–Nb": 3.37, "Gd–Nb": 3.37, "Gd–Gd": 3.54, "K–Gd": 3.63}, "lowest_mixture_of_other_formulas": [{"formula": "Gd2O3", "space_group": "Ia-3", "share_of_atoms": 0.5, "formation_energy_eV_per_atom": -3.722, "structure_is_from": "the Materials Project"}, {"formula": "KNbO3", "space_group": "R3m", "share_of_atoms": 0.5, "formation_energy_eV_per_atom": -2.777, "structure_is_from": "the Materials Project"}], "energy_above_that_mixture_meV_per_atom": -12}, "structure": {"cell": {"a": 12.379, "b": 5.614, "c": 8.597, "beta": 105.76}, "sites": [["K", "4i", 0.1156, 0, 0.4775], ["Gd", "4i", 0.1283, 0, 0.9307], ["Gd", "4i", 0.4126, 0, 0.7993], ["Nb", "4i", 0.3408, 0, 0.2971], ["O", "4g", 0, 0.2501, 0], ["O", "4i", 0.328, 0, 0.5051], ["O", "8j", 0.0476, 0.2648, 0.7111], ["O", "8j", 0.2333, 0.2366, 0.1659]], "relaxed_in": "r²SCAN", "before_relaxation": {"source": "a guess, made by putting other elements into another crystal's structure, and relaxing or resizing it with learned potentials", "space_group": "C2/m", "cell": {"a": 12.398, "b": 5.625, "c": 8.634, "beta": 105.83}, "sites": [["K", "4i", 0.1155, 0, 0.4767], ["Gd", "4i", 0.1284, 0, 0.9317], ["Gd", "4i", 0.4131, 0, 0.7999], ["Nb", "4i", 0.3405, 0, 0.2977], ["O", "4g", 0, 0.2493, 0], ["O", "4i", 0.3281, 0, 0.5077], ["O", "8j", 0.0472, 0.2627, 0.7117], ["O", "8j", 0.2321, 0.2381, 0.1653]]}}, "notes_on_the_results": {"notes": ["Through its 8 O, Gd1 shares edges with 8 Gd and 3 Nb. Through its 7 O, Gd2 shares edges with 6 Gd and 1 Nb, and corners with 3 Nb. Through its 5 O, Nb shares edges with 4 Gd, and corners with 3 Gd. That count leaves out K.", "The relaxed crystal is itself among the listed phases, one built by analogy with a form of KNd₂NbO₆.", "The band gap is indirect, from Γ to a point near k = (0.7, 0, 0.35). The least direct gap lies at the zone-boundary point k = (0, 0, 0.5). Here k is in the reciprocal axes of the conventional cell."]}, "run_times": {"relaxation_and_ground_state": ["The learned potential PET-OMat, first guess at the structure, which DFT may not use (20 atoms): 8 s on 4 vCPUs (Intel Xeon).", "r²SCAN single point, 11 runs (20 atoms, spin-polarised): from 19 s (36 k-points, light settings) to 34 s (36 k-points) on 4 vCPUs (Intel Xeon), summing to 4.4 min.", "r²SCAN single point, 23 runs (spin-polarised): from 8 s (40 atoms, 16 k-points, light settings) to 35 s (40 atoms, 18 k-points, light settings) on 16 vCPUs, summing to 6.7 min.", "r²SCAN relaxation (20 atoms, 36 k-points, spin-polarised, 6 steps): 13 s on 16 vCPUs (AMD EPYC).", "r²SCAN single point with band energies, 3 runs (20 atoms, 162 k-points, spin-polarised): from 36 s (bands at 78 k-points) to 66 s (bands at 34 k-points) on 16 vCPUs, summing to 2.5 min.", "Together these used 2.8 vCPU-hours."]}}